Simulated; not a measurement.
{"formula": "Ti4VN", "space_group": "Cmc2_1", "property": "orbital make-up of the electronic states", "method": {"name": "r²SCAN, with Löwdin's projections of the states", "program": "our DFT code", "known_error": "In our tests on 61 crystals, our DFT code and VASP agreed within 0.05 eV on a centre and 1 point on a share nine times in ten, but another choice of orbitals often changes a share by 10 to 60% of itself, and typically moves a centre by 0.1 eV, or by 0.3 for an early metal's d and 0.7 for a metal's p."}, "notes": ["Our DFT code projects the states on free atoms' orbitals, made orthogonal by Löwdin's method, and our own script averages over energy, so counts and shares are approximate.", "A shell's centre is the mean energy of the middle 80% of its filled states, over all its element's atoms, and its marks are the means around their 10% and 90% points. Its count includes its share of the bonds, so a formally empty shell has one too.", "What a shell has below the lowest energy that is counted, as in the 2s bands of N, O and F, is left out, so its count can be short.", "Energies are from the Fermi level, and states are counted down to −12 eV. A shell may have gaps between its marks, so its centre is a mean and needn't be a level. Weight in a distant band can pull a mark far out, and the centre too.", "Densities of states are of both spins, and are converged to about 5%, except beside narrow peaks and in dips. Those at the Fermi level are averaged over about 0.1 eV, so beside a steep edge they take in its tail.", "The rest of the states lies in shells that aren't named, such as most elements' outer s, or in no orbital, as between the atoms. Most metals' empty p shells aren't projected on, so their neighbours' counts and shares take in part of that weight.", "The remaining notes are on the crystal's structure and ground state.", "r²SCAN can give a metal moments that are too large, or that the real one lacks, and can choose the wrong order."], "structure": {"cell": {"a": 4.263, "b": 14.342, "c": 5.74}, "sites": [["Ti", "4a", 0, 0.0173, 0], ["Ti", "4a", 0, 0.1792, 0.4191], ["Ti", "4a", 0, 0.2085, 0.9283], ["Ti", "4a", 0, 0.4038, 0.2056], ["V", "4a", 0, 0.3854, 0.6996], ["N", "4a", 0, 0.0986, 0.7038]], "relaxed_in": "r²SCAN", "starting_structure": "a calculated one from the Alexandria database"}, "values": {"filled_shells": {"Ti 3d": {"electrons_per_atom": 2.9, "centre_eV": -1.52, "lower_mark_eV": -4.5, "upper_mark_eV": -0.3}, "V 3d": {"electrons_per_atom": 3.9, "centre_eV": -1.33, "lower_mark_eV": -2.2, "upper_mark_eV": -0.4}, "N 2p": {"electrons_per_atom": 4.2, "centre_eV": -5.25, "lower_mark_eV": -6.1, "upper_mark_eV": -3.6}}, "states_at_the_fermi_level_per_eV_per_atom": 0.73, "mean_states_per_eV_per_atom_in_ranges_from_the_fermi_level": {"−1.5 to 0 eV": 1.09, "−0.3 to 0 eV": 0.84, "0 to 0.3 eV": 0.58, "0 to 1.5 eV": 0.94}, "shares_at_the_fermi_level_percent": {"Ti 3d": 69, "V 3d": 18, "N 2p": 1, "the rest": 12}, "states_at_the_fermi_level_per_eV_per_atom_of_its_element": {"Ti 3d": 0.76, "V 3d": 0.81, "N 2p": 0.042}}, "ground_state": {"method": "r²SCAN", "program": "our DFT code", "energy_above_hull_meV_per_atom": 79, "magnetic_order": "ferromagnetic"}, "notes_on_the_results": {"notes": ["Within 1.5 eV of the Fermi level the density of states, per eV and atom and averaged over about 0.1 eV, is highest (1.37) at −1.30 eV. It stays above half of that from −2.28 to +0.03 eV, which reaches beyond those 1.5 eV. Within 1.5 eV of the Fermi level it is lowest (0.52) at +0.30 eV."]}, "run_times": {"this_property": ["Our DFT code, r²SCAN single point with density of states (12 atoms, 486 k-points, 3,072-point k-mesh for the density of states, spin-polarised): 2.9 min on 16 vCPUs (AMD EPYC)."]}}